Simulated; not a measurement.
{"formula": "NaAsF6", "space_group": "R-3", "property": "elastic stiffness", "method": {"name": "r²SCAN, from the stresses under strains of about 1% with the atoms relaxed, at 0 K", "program": "dft", "known_error": "In our tests of r²SCAN on semiconductors and insulators without moments, the bulk modulus was typically 6% from the measured one (167 crystals), and the shear modulus 4%, mostly too high (57)."}, "notes": ["The constants are the independent ones, in Voigt's notation, with x along a and y in the plane of a and b.", "The first three moduli are a polycrystal's, as Hill's means of Reuss's and Voigt's bounds, and they give the sound speeds and the Debye temperature. The hydrostatic bulk modulus is a single crystal's, in the limit of zero pressure. The minimum conductivity is Cahill's estimate of what vibrations alone would carry in the same solid fully disordered, at high temperature, and isn't the crystal's.", "An elastically stable crystal can still have unstable vibrations.", "The remaining notes are on the crystal's structure and ground state.", "The gap of a halide in r²SCAN is typically 25 to 35% too narrow, by our tests."], "caution": "Some of these results are doubtful; see the notes after them.", "values": {"bulk_modulus_GPa": 11.6, "shear_modulus_GPa": 10.4, "young_modulus_GPa": 23.9, "poisson_ratio": 0.16, "elastically_stable": true, "elastic_constants_GPa": {"C11": 23.0, "C12": -2.2, "C13": 10.5, "C33": 31.3, "C44": 19.6, "C14": -9.9, "C15": -6.5}, "density_g_per_cm3": 3.24, "hydrostatic_bulk_modulus_GPa": 10.4, "bulk_modulus_bounds_GPa": [10.4, 12.8], "shear_modulus_bounds_GPa": [6.4, 14.3], "universal_anisotropy_index": 6.3, "bulk_over_shear_modulus": 1.12, "young_moduli_along_x_y_z_GPa": [12.2, 12.2, 20.7], "linear_compressibilities_along_x_y_z_per_TPa": [48.3, 48.3, -0.46], "longitudinal_sound_speed_km_per_s": 2.8, "transverse_sound_speed_km_per_s": 1.79, "mean_sound_speed_km_per_s": 1.96, "debye_temperature_K": 245, "minimum_lattice_thermal_conductivity_W_per_m_K": 0.62}, "structure": {"cell": {"a": 5.154, "c": 14.157}, "sites": [["Na", "3a", 0, 0, 0], ["As", "3b", 0, 0, 0.5], ["F", "18f", 0.0112, 0.2806, 0.571]], "relaxed_in": "r²SCAN", "starting_structure": "a calculated one from the Materials Project"}, "ground_state": {"method": "r²SCAN", "program": "dft", "energy_above_hull_meV_per_atom": 0, "magnetic_order": "none"}, "notes_on_the_results": {"notes": ["The crystal is so anisotropic that its polycrystal's shear modulus, and what follows from that, is only a rough guide."]}, "run_times": {"this_property": ["r²SCAN relaxation in a fixed cell for the elastic constants, 4 runs (8 atoms, 196 k-points, 4 steps): 9 to 24 s each on 16 vCPUs, summing to 55 s.", "r²SCAN relaxation in a fixed cell for the elastic constants (8 atoms, 196 k-points, 1 step): 8 s on 4 vCPUs (AMD EPYC).", "Together these used 15 vCPU-minutes."]}}